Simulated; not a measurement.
{"formula": "V6SnGe", "space_group": "Pm-3", "property": "Mössbauer parameters", "of": {"nucleus": "119Sn"}, "method": {"name": "r²SCAN", "program": "dft", "known_error": "In our tests its isomer shifts missed 27 measured ones by 0.12 mm/s on average, and its splittings were typically a quarter off, and too large for tin(II)."}, "notes": ["The parameters are for atoms at rest. Velocities are for the γ ray of 23.87 keV. The splitting has the sign of eQVzz, for the excited level's tabulated quadrupole moment Q of −132 mb (Stone, IAEA, INDC(NDS)-0833, 2021).", "The hyperfine field rests on the calculated magnetic order, leaves out its orbital and dipolar parts, and isn't given as a value. At Sb in Pd₂MnSb it was 15% too large (Phys. Rev. C 13, OSTI 7362589).", "The isomer shift is against CaSnO₃ or SnO₂, from the density at the nucleus by a straight line that is fitted to the measured shifts of 27 sites. How well it ranks similar crystals hasn't been tested.", "Spin–orbit coupling is left out, which can move the gradients at and beside Sn. In our tests it moved some heavy elements' by next to nothing, and Bi's in Bi₂Se₃ by over half.", "The gradients are those of the magnetic state, whose order, uneven filling of the orbitals or slight distortion can give a site a gradient or an asymmetry that the structure's symmetry forbids."], "caution": "The crystal's structure or ground state is in some doubt; see the notes after the results.", "structure": {"cell": {"a": 4.844}, "sites": [["V", "6f", 0.262, 0, 0.5], ["Sn", "1a", 0, 0, 0], ["Ge", "1b", 0.5, 0.5, 0.5]], "relaxed_in": "r²SCAN", "starting_structure": "a calculated one from the Open Quantum Materials Database"}, "values": {"sites": {"Sn": {"isomer_shift_mm_per_s": 1.45, "quadrupole_splitting_mm_per_s": 0.03, "Vzz_1e21_V_per_m2": -0.38, "asymmetry": 0.51, "Vzz_axis": "along ⟨100⟩", "contact_hyperfine_field_T": null}}}, "ground_state": {"method": "r²SCAN", "program": "dft", "energy_above_hull_meV_per_atom": 40, "magnetic_order": "ferrimagnetic"}, "notes_on_the_results": {"notes": ["At Sn the calculation gives a contact hyperfine field of −4.4 T, counted as positive along the crystal's net spin moment.", "By Löwdin's projections, Sn's valence shell holds 1.31 s and 3.40 p electrons, of which the p orbital along the axis of Vzz holds 1.13 electrons, and the two across it 1.13 each on average. These counts move charge from anions to cations, so they compare only between sites with like neighbours, and to about 0.03 electron. In our tests an imbalance of under 0.2 electron followed the gradient poorly. In a few test crystals an s electron was worth about +3.6 mm/s of shift, and a p electron −0.4.", "The structure's symmetry would allow no gradient at Sn, but the magnetic order, or a distortion too slight to be shown, breaks that symmetry.", "The remaining notes are on the crystal's structure and ground state.", "DFT often gives a metal weak moments that the real one lacks, so this one's may not be real.", "In its magnetic order, a distortion strains the crystal by up to 0.3% and shifts atoms by up to 0.02 Å, which is averaged out in the structure that is given."]}, "run_times": {"this_property": ["r²SCAN single point with electric field gradients, 2 runs (16 atoms, spin-polarised): 70 s (350 k-points) and 2.8 min (900 k-points) on 16 vCPUs (AMD EPYC).", "r²SCAN single point (16 atoms, 432 k-points, spin-polarised): 86 s on 16 vCPUs (AMD EPYC).", "Together these used 86 vCPU-minutes."]}}